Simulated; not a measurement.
{"formula": "Ni2RhCu", "space_group": "Cm", "property": "orbital make-up of the electronic states", "method": {"name": "r²SCAN, with Löwdin's projections of the states", "program": "our DFT code", "known_error": "In our tests on 61 crystals, our DFT code and VASP agreed within 0.05 eV on a centre and 1 point on a share nine times in ten, but another choice of orbitals often changes a share by 10 to 60% of itself, and typically moves a centre by 0.1 eV, or by 0.3 for an early metal's d and 0.7 for a metal's p."}, "notes": ["Our DFT code projects the states on free atoms' orbitals, made orthogonal by Löwdin's method, and our own script averages over energy, so counts and shares are approximate.", "A shell's centre is the mean energy of the middle 80% of its filled states, over all its element's atoms, and its marks are the means around their 10% and 90% points. Its count includes its share of the bonds, so a formally empty shell has one too.", "Energies are from the Fermi level, and states are counted down to −12 eV. A shell may have gaps between its marks, so its centre is a mean and needn't be a level. Weight in a distant band can pull a mark far out, and the centre too.", "Densities of states are of both spins, and are converged to about 5%, except beside narrow peaks and in dips. Those at the Fermi level are averaged over about 0.1 eV, so beside a steep edge they take in its tail.", "The rest of the states lies in shells that aren't named, such as most elements' outer s, or in no orbital, as between the atoms. Most metals' empty p shells aren't projected on, so their neighbours' counts and shares take in part of that weight.", "The remaining notes are on the crystal's structure and ground state.", "r²SCAN can give a metal moments that are too large, or that the real one lacks, and can choose the wrong order."], "structure": {"cell": {"a": 8.416, "b": 2.579, "c": 4.396, "beta": 100.78}, "sites": [["Ni", "2a", 0, 0, 0], ["Ni", "2a", 0.2542, 0, 0.7484], ["Rh", "2a", 0.5048, 0, 0.5046], ["Cu", "2a", 0.7496, 0, 0.2347]], "relaxed_in": "r²SCAN", "starting_structure": "a calculated one from the Alexandria database"}, "values": {"filled_shells": {"Ni 3d": {"electrons_per_atom": 8.8, "centre_eV": -2.06, "lower_mark_eV": -4.1, "upper_mark_eV": -0.6}, "Rh 4d": {"electrons_per_atom": 8.4, "centre_eV": -3.01, "lower_mark_eV": -5.3, "upper_mark_eV": -0.6}, "Cu 3d": {"electrons_per_atom": 9.7, "centre_eV": -2.87, "lower_mark_eV": -4.4, "upper_mark_eV": -1.2}}, "states_at_the_fermi_level_per_eV_per_atom": 0.75, "mean_states_per_eV_per_atom_in_ranges_from_the_fermi_level": {"−1.5 to 0 eV": 1.77, "−0.3 to 0 eV": 0.91, "0 to 0.3 eV": 0.81, "0 to 1.5 eV": 0.61}, "shares_at_the_fermi_level_percent": {"Ni 3d": 52, "Rh 4d": 31, "Cu 3d": 6, "the rest": 10}, "states_at_the_fermi_level_per_eV_per_atom_of_its_element": {"Ni 3d": 0.78, "Rh 4d": 0.94, "Cu 3d": 0.18}}, "ground_state": {"method": "r²SCAN", "program": "our DFT code", "energy_above_hull_meV_per_atom": 44, "magnetic_order": "ferromagnetic"}, "notes_on_the_results": {"notes": ["Within 1.5 eV of the Fermi level the density of states, per eV and atom and averaged over about 0.1 eV, is highest (2.34) at −1.40 eV. Within 1.5 eV of the Fermi level it is lowest (0.30) at the upper end of that range."]}, "run_times": {"this_property": ["Our DFT code, r²SCAN single point with density of states (4 atoms, 1,568 k-points, 10,140-point k-mesh for the density of states, spin-polarised): 2.4 min on 16 vCPUs (Intel Xeon)."]}}